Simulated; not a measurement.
{"formula": "FeCo4Ni4", "space_group": "I4/mmm", "property": "optical response and colour of a metal", "method": {"name": "r²SCAN", "program": "dft", "known_error": "In our tests on 21 metals, its reflectance near 633 nm missed the measured one by 4 percentage points in the median, but by 19 to 28 in copper, TiN and AuAl₂, and in an earlier test by 38 in VN."}, "notes": ["The spectrum is that of independent particles, without local fields or spin–orbit coupling. The free electrons' damping isn't calculated, but taken as 0.1 eV. The transitions between bands are smeared by 0.1 eV, and their lifetimes, which would smooth peaks and dips, are left out.", "A reflectance is a flat surface's at normal incidence, and the colour is that of its mirror reflection in daylight. They and ε are means over polarisations. The film is free-standing and has that mean ε, and the sunlight is AM1.5G. The sphere is far smaller than the wavelength, and a value for a range is a mean over photon energy.", "These are the figures of the magnetic order that is given, and can change much with that order. The plasma energy and colour can be far off if the moments are false.", "The lowest plasmon is taken as the first energy at which ε₁ rises through zero with an ε₂ under 2, or under 5 if that zero is sharp. The strongest peak of energy loss can lie far higher. Over 8 eV ε₁ often grazes zero, so the plasmon can be many eV wide, and another zero could have counted. Its energy hasn't been tested against measurement.", "The remaining notes are on the crystal's structure and ground state.", "r²SCAN puts the magnetic metals Cr, Fe and Co too low in energy beside many of their compounds, so one that has been made can seem unstable, most of all where that element is among its competing phases.", "r²SCAN can give a metal moments that are too large, or that the real one lacks, and can choose the wrong order."], "structure": {"cell": {"a": 7.382, "c": 3.543}, "sites": [["Fe", "2a", 0, 0, 0], ["Co", "8h", 0.3311, 0.3311, 0], ["Ni", "8i", 0.3342, 0, 0]], "relaxed_in": "r²SCAN", "starting_structure": "a calculated one from the Alexandria database"}, "values": {"unscreened_plasma_energy_of_free_electrons_eV": 6.51, "least_unscreened_plasma_energy_over_polarisations_eV": 6.44, "polarisation_of_plasmon_and_onset": "none, as they are those of the mean ε", "lowest_plasmon_eV": 11.79, "interband_onset_eV": null, "reflectance_percent": {"450 nm": 63, "550 nm": 63, "633 nm": 65, "650 nm": 66}, "permittivity_at_633_nm": {"ε1": -9.7, "ε2": 23}, "interband_ε2": {"0.5 eV": 69, "0.75 eV": 40, "1 eV": 30, "1.25 eV": 28, "1.5 eV": 28, "2 eV": 22, "3 eV": 15, "5 eV": 4.3}, "plasmonic_quality_−ε1/ε2_at_633_nm": 0.43, "colour_CIELAB": {"L*": 83, "a*": 1, "b*": 0, "C*": 1}, "sunlight_absorbed_by_an_opaque_piece_percent": 30, "daylight_through_a_10_nm_film_percent": 19, "width_of_hyperbolic_range_eV": 0.0, "absorption_of_a_small_sphere_in_water_um2_per_um3": {"400 to 700 nm": 13, "700 to 1350 nm": 3.9}, "mean_interband_ε2_from_800_to_2500_nm": 36}, "ground_state": {"method": "r²SCAN", "program": "dft", "energy_above_hull_meV_per_atom": 51, "magnetic_order": "ferromagnetic"}, "notes_on_the_results": {"notes": ["The free electrons' plasma energy is 6.51 eV (6.4 across c and 6.7 along c). The mean ε₁ first rises through zero at 10.63 eV, but with an ε₂ of 2.2 that is too damped to count as a plasmon. With such a loss a zero counts only if its width is under a fifth of its energy, and this one's width is 10.32 eV. The lowest zero that is sharp, or has little loss, is the plasmon at 11.79 eV.", "Up to 8 eV, the mean ε₂ of the transitions between bands has a local peak of 5.3 at 7.2 eV. It is already over 1 at 0.3 eV, the lowest energy that is looked at, so no onset is given. A clear window, in which it stays under 1 just above the plasmon, is looked for only where the plasmon lies under 5 eV.", "The absorption of a small sphere of it in water has no strong, clear peak between 0.5 and 5 eV, but rises to 122 μm² per μm³ by 5 eV. The sphere's plasmon needs ε₁ near −3.5 and a small ε₂."]}, "run_times": {"this_property": ["r²SCAN single point with independent-particle optics (9 atoms, 1,029 k-points, 164 bands, k·p interpolation between the k-points, spin-polarised): 3.1 min on 4 vCPUs (AMD EPYC)."]}}